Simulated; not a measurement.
{"material": "amorphous SiO₂/largely crystalline HfO₂ with an oxide layer of 75% Mo and 25% La", "family": "dipole layers between amorphous silica and largely crystalline hafnia", "design": {"dopant": "Mo", "codopant": "La", "share": 25}, "added_cations_1e14_per_cm2": {"La": 1.81, "Mo": 5.44}, "method": "Learned potentials made this structure. NEP89 quenched the two films, and PET-MAD relaxed them, and then, with every mass set to 25 u, melted the middle of the stack at 5000 K, held it at 3200 K for 4.5 ps, cooled it to 1400 K in 9 ps and then to 100 K, and relaxed it. r²SCAN at 500 eV (PAW, Γ point, dipole correction) then relaxed it for up to 12 steps, towards 0.12 eV/Å. Atoms tagged 0 stayed where the potentials put them, and those tagged 2 moved as one body. The undoped stacks' and crystalline oxides' values were calculated beforehand in the DFT code, with the same PAW files. A threshold shift is the vacuum step of a blank, which is the same stack with a layer of HfO₂, less this stack's.", "check_against_measurements": "This method missed its check: for six elements, differences between mean shifts were 0.32 V off, where 0.25 was allowed and predicting no change gives 0.44. That supports a large change's direction, and not its size. The other quantities are unchecked. No measured shift was compared for Mo.", "limits": "There is no silicon channel, gate metal or fixed charge, and the layer was put at the interface by hand. The potentials have no explicit long-range electrostatics. PET-MAD's energies favour large dipoles more than r²SCAN's do, so it probably exaggerates differences between layers. The slab's free faces can set its gap. The melt's height is fixed by an assumed volume for each oxide, which the added thickness mostly repeats.", "note": "This is one small glass. Its step scatters from glass to glass by 0.6 to 1.2 V, depending on the layer, so only the mean of many is a prediction. A state's shares are as the DFT code divides it among the atoms, and another division would give other shares.", "zero_of_the_shifts": "The blank only adds HfO₂ to HfO₂, which should shift nothing, yet its vacuum step lies 0.26 ± 0.05 V from that of the stack with no layer, for an unknown cause. So the zero of these shifts is unsure by about that much, and those from the blank were mostly more negative than the measured ones.", "threshold_shift_of_all_cells_V": {"mean": -0.326, "standard_error": 0.084, "cells": 125, "mean_from_the_stack_with_no_layer": -0.053}, "left_out_of_the_mean_because": "the gap was under 0.2 eV", "r2SCAN": {"vacuum_step_hafnia_less_silica_eV": -2.501, "slab_gap_eV": 0.034, "highest_filled_state_shares": {"O": 0.94, "Si": 0.05, "Hf": 0.0, "La": 0.0, "Mo": 0.0}, "lowest_empty_state_shares": {"O": 0.35, "Si": 0.0, "Hf": 0.05, "La": 0.01, "Mo": 0.59}, "threshold_shift_V": 1.727, "largest_force_left_eV_per_angstrom": 0.6, "dopants": {"La": {"effective_coordination_number": 6.54, "oxygen_bond_angstrom": 2.517, "share_of_its_oxygens_on_Si": 0.15, "share_of_its_oxygens_on_Hf": 0.69}, "Mo": {"effective_coordination_number": 4.58, "oxygen_bond_angstrom": 1.833, "share_of_its_oxygens_on_Si": 0.14, "share_of_its_oxygens_on_Hf": 0.57}}, "Si_O_Si_bridges": 44, "oxygens_on_one_Si": 8, "O_O_bonds": 0}, "structure_from_the_learned_potentials": {"cell_angstrom": [10.5, 10.5, 30.0], "elements": "O O O O O O Si O O O O Si O Si O O O O O O Si Si O O O Si O O Si Si O O Si O O O Si Si O O O Si O Si O Si O O O O O Si Si Si O O Si Si O Si O Si O Si O O O Si O O O Si O O O Hf O O O Hf Hf Hf O O O Hf Hf O O O O O O O O O O O Hf O O Hf O Hf O Hf O O Hf Hf O O Hf O O Hf Hf Hf O O O O O Hf Hf Hf O O O O O O Hf O O O Hf Hf O O Hf Hf O O O La Mo O O O O O Mo O O O Mo Mo O La O O O O O O Mo O O O O Mo O", "tags": "10001101011011010100010001101011110100110100101110011000110110110010001012112222121121221212222111111221211221212112211222212111121221121112221211111111111111111111111111111", "positions_angstrom": [[10.102, 5.13, 12.603], [0.661, 9.747, 8.055], [6.392, 0.08, 5.791], [7.056, 6.276, 7.68], [8.74, 1.141, 11.754], [6.501, 4.433, 9.454], [3.548, 4.322, 8.302], [0.315, 1.382, 13.149], [1.014, 5.761, 5.432], [2.084, 8.806, 10.142], [5.557, 7.564, 13.03], [2.032, 4.522, 5.731], [3.388, 6.618, 11.845], [6.274, 9.32, 9.802], [0.21, 8.219, 5.937], [8.457, 2.042, 9.321], [8.786, 9.761, 6.78], [3.436, 5.36, 9.536], [6.623, 9.384, 8.205], [3.448, 2.837, 8.95], [7.683, 5.137, 8.611], [3.364, 9.842, 10.255], [4.848, 4.446, 7.333], [6.923, 8.059, 5.855], [3.56, 4.6, 5.08], [10.136, 6.551, 9.391], [4.66, 4.221, 11.49], [0.083, 6.417, 7.844], [0.664, 9.392, 9.657], [8.781, 2.547, 7.805], [6.967, 8.165, 10.776], [2.107, 4.382, 11.832], [0.644, 8.231, 14.88], [3.45, 0.083, 11.638], [0.452, 0.403, 5.677], [0.091, 2.943, 11.048], [10.4, 6.648, 6.234], [6.131, 1.59, 6.358], [0.574, 5.531, 10.226], [8.281, 7.221, 12.914], [1.228, 3.154, 5.282], [0.533, 4.456, 11.439], [7.602, 1.926, 6.917], [0.953, 1.858, 6.243], [10.147, 8.109, 9.862], [5.069, 4.354, 5.726], [8.66, 5.924, 9.633], [4.716, 8.98, 9.92], [6.842, 2.805, 11.362], [2.431, 1.623, 6.853], [10.278, 2.245, 7.298], [10.353, 1.401, 11.6], [7.632, 1.566, 10.655], [3.51, 1.493, 8.045], [5.62, 2.829, 5.406], [5.017, 1.381, 7.511], [6.874, 7.176, 12.068], [6.208, 4.249, 11.038], [8.871, 6.285, 5.747], [3.366, 5.112, 11.136], [0.323, 0.241, 10.542], [7.275, 6.494, 6.089], [6.775, 5.583, 11.755], [9.242, 6.077, 13.592], [2.263, 4.556, 7.343], [8.531, 4.134, 7.673], [6.68, 0.301, 10.359], [10.399, 9.663, 6.61], [6.222, 5.468, 5.334], [3.064, 0.186, 8.854], [8.275, 5.156, 14.512], [7.186, 9.444, 6.67], [10.2, 9.455, 14.412], [4.254, 10.182, 24.908], [0.806, 1.387, 21.274], [9.533, 7.879, 20.636], [9.49, 2.536, 22.907], [7.75, 7.742, 24.863], [7.756, 10.185, 24.911], [6.001, 3.783, 24.491], [6.074, 2.835, 20.787], [7.753, 1.125, 23.386], [9.55, 6.226, 19.352], [7.808, 1.384, 21.26], [4.252, 2.489, 24.858], [9.632, 0.895, 14.678], [4.256, 6.37, 23.385], [9.503, 0.006, 23.097], [10.422, 3.234, 18.626], [4.25, 4.933, 24.916], [7.861, 10.332, 15.218], [2.496, 2.529, 22.905], [0.756, 4.929, 24.92], [9.498, 7.783, 22.905], [6.005, 0.006, 23.093], [3.673, 9.03, 18.1], [6.215, 1.302, 19.474], [7.708, 6.694, 21.134], [2.502, 2.572, 20.721], [8.009, 3.842, 20.55], [4.244, 3.852, 21.07], [6.006, 9.034, 24.483], [5.999, 2.533, 22.902], [4.205, 5.297, 19.61], [7.751, 4.934, 24.92], [9.651, 2.498, 20.779], [0.651, 8.422, 16.507], [0.746, 2.487, 24.861], [9.5, 3.784, 24.495], [5.963, 7.978, 20.81], [6.005, 5.254, 23.101], [4.287, 1.359, 21.175], [7.753, 6.373, 23.39], [1.025, 5.237, 17.369], [2.473, 6.588, 19.432], [2.507, 9.031, 24.483], [0.757, 6.367, 23.388], [4.43, 0.163, 19.46], [2.445, 2.886, 16.434], [2.512, 7.778, 22.899], [7.746, 2.491, 24.863], [4.26, 7.74, 24.856], [9.504, 5.257, 23.108], [2.436, 7.971, 20.856], [4.253, 1.12, 23.383], [0.888, 5.306, 19.597], [0.716, 6.629, 21.282], [4.074, 9.154, 20.805], [0.692, 3.886, 20.99], [0.762, 7.738, 24.855], [0.007, 1.094, 16.425], [2.505, 5.251, 23.098], [9.504, 9.036, 24.488], [7.427, 2.792, 17.264], [4.294, 6.616, 21.259], [0.754, 10.178, 24.914], [7.569, 5.416, 19.327], [6.795, 1.21, 16.2], [5.89, 4.162, 19.215], [2.501, 0.003, 23.094], [0.752, 1.119, 23.388], [2.502, 3.783, 24.491], [0.821, 8.983, 20.275], [6.006, 7.782, 22.899], [7.951, 5.36, 17.284], [0.836, 10.212, 18.142], [7.573, 4.12, 15.932], [5.92, 6.658, 19.308], [2.624, 0.139, 15.863], [2.625, 1.11, 19.155], [2.567, 4.015, 19.214], [5.935, 4.307, 15.607], [3.623, 1.478, 16.127], [7.966, 2.363, 14.935], [7.596, 0.063, 17.706], [4.828, 0.998, 17.401], [0.729, 3.549, 17.038], [4.541, 7.824, 17.032], [9.385, 0.913, 19.402], [8.533, 8.49, 16.508], [9.017, 8.888, 18.855], [6.122, 9.386, 19.374], [10.108, 3.669, 15.767], [4.14, 6.172, 17.437], [6.28, 8.033, 16.958], [10.189, 6.886, 14.652], [7.769, 0.034, 19.597], [4.905, 1.623, 14.937], [2.014, 7.949, 13.992], [3.744, 5.758, 14.303], [7.909, 9.288, 21.013], [3.731, 7.232, 13.549], [4.139, 8.174, 15.346]]}, "structure_after_r2SCAN": {"cell_angstrom": [10.5, 10.5, 30.0], "elements": "O O O O O O Si O O O O Si O Si O O O O O O Si Si O O O Si O O Si Si O O Si O O O Si Si O O O Si O Si O Si O O O O O Si Si Si O O Si Si O Si O Si O Si O O O Si O O O Si O O O Hf O O O Hf Hf Hf O O O Hf Hf O O O O O O O O O O O Hf O O Hf O Hf O Hf O O Hf Hf O O Hf O O Hf Hf Hf O O O O O Hf Hf Hf O O O O O O Hf O O O Hf Hf O O Hf Hf O O O La Mo O O O O O Mo O O O Mo Mo O La O O O O O O Mo O O O O Mo O", "tags": "10001101011011010100010001101011110100110100101110011000110110110010001012112222121121221212222111111221211221212112211222212111121221121112221211111111111111111111111111111", "positions_angstrom": [[10.421, 5.081, 12.624], [0.661, 9.747, 8.055], [6.392, 0.08, 5.791], [7.056, 6.276, 7.68], [8.976, 1.145, 11.728], [6.556, 4.378, 9.46], [3.548, 4.322, 8.302], [0.726, 1.515, 12.913], [1.014, 5.761, 5.432], [2.163, 8.79, 10.143], [6.003, 7.539, 13.092], [2.032, 4.522, 5.731], [3.884, 6.452, 11.821], [6.355, 9.292, 9.814], [0.21, 8.219, 5.937], [8.523, 2.004, 9.308], [8.786, 9.761, 6.78], [3.55, 5.365, 9.522], [6.623, 9.384, 8.205], [3.448, 2.837, 8.95], [7.683, 5.137, 8.611], [3.406, 9.884, 10.272], [4.848, 4.446, 7.333], [6.923, 8.059, 5.855], [3.56, 4.6, 5.08], [10.158, 6.568, 9.384], [4.8, 4.011, 11.427], [0.083, 6.417, 7.844], [0.749, 9.373, 9.634], [8.781, 2.547, 7.805], [7.072, 8.063, 10.698], [2.28, 4.371, 11.744], [1.356, 8.13, 14.687], [3.459, 0.198, 11.602], [0.452, 0.403, 5.677], [0.208, 3.006, 10.873], [10.4, 6.648, 6.234], [6.131, 1.59, 6.358], [0.66, 5.605, 10.206], [8.61, 7.106, 12.74], [1.228, 3.154, 5.282], [0.717, 4.468, 11.343], [7.602, 1.926, 6.917], [0.953, 1.858, 6.243], [10.194, 8.12, 9.869], [5.069, 4.354, 5.726], [8.687, 5.915, 9.637], [4.793, 9.038, 10.008], [7.035, 2.738, 11.395], [2.431, 1.623, 6.853], [10.278, 2.245, 7.298], [10.554, 1.464, 11.449], [7.806, 1.498, 10.677], [3.51, 1.493, 8.045], [5.62, 2.829, 5.406], [5.017, 1.381, 7.511], [7.165, 7.073, 11.973], [6.353, 4.139, 11.042], [8.871, 6.285, 5.747], [3.59, 5.002, 11.087], [0.471, 0.27, 10.44], [7.275, 6.494, 6.089], [6.897, 5.484, 11.773], [9.614, 6.113, 13.542], [2.263, 4.556, 7.343], [8.531, 4.134, 7.673], [6.874, 0.21, 10.426], [10.399, 9.663, 6.61], [6.222, 5.468, 5.334], [3.064, 0.186, 8.854], [8.826, 5.156, 14.61], [7.186, 9.444, 6.67], [11.589, 9.554, 14.022], [5.791, 9.65, 24.818], [2.316, 0.874, 21.194], [11.057, 7.328, 20.596], [11.028, 2.003, 22.816], [9.288, 7.21, 24.772], [9.293, 9.652, 24.82], [7.539, 3.251, 24.4], [7.581, 2.338, 20.726], [9.29, 0.592, 23.295], [11.062, 5.734, 19.27], [9.339, 0.838, 21.186], [5.789, 1.957, 24.767], [10.779, 0.74, 14.628], [5.794, 5.837, 23.294], [11.041, -0.527, 23.006], [11.707, 2.889, 18.558], [5.788, 4.4, 24.826], [9.216, 10.121, 15.312], [4.034, 1.997, 22.815], [2.294, 4.397, 24.83], [11.036, 7.251, 22.814], [7.543, -0.526, 23.003], [4.836, 8.522, 18.224], [7.701, 0.79, 19.45], [9.246, 6.152, 21.075], [4.012, 2.074, 20.649], [9.497, 3.313, 20.562], [5.777, 3.336, 21.013], [7.543, 8.502, 24.392], [7.536, 2.0, 22.812], [5.728, 4.78, 19.52], [9.289, 4.402, 24.83], [11.18, 2.015, 20.675], [1.379, 8.288, 16.317], [2.284, 1.955, 24.77], [11.038, 3.252, 24.404], [7.474, 7.479, 20.721], [7.542, 4.721, 23.01], [5.777, 0.83, 21.104], [9.29, 5.84, 23.3], [2.537, 4.637, 17.279], [3.977, 6.063, 19.334], [4.044, 8.499, 24.393], [2.294, 5.834, 23.297], [5.894, -0.34, 19.408], [3.706, 2.463, 16.342], [4.05, 7.246, 22.808], [9.283, 1.958, 24.773], [5.798, 7.208, 24.766], [11.042, 4.725, 23.018], [3.952, 7.451, 20.734], [5.79, 0.588, 23.292], [2.409, 4.752, 19.406], [2.252, 6.113, 21.19], [5.616, 8.627, 20.765], [2.225, 3.368, 20.865], [2.299, 7.205, 24.764], [1.404, 1.142, 16.344], [4.042, 4.719, 23.007], [11.041, 8.503, 24.398], [9.048, 2.445, 17.322], [5.82, 6.089, 21.159], [2.292, 9.646, 24.823], [9.096, 4.886, 19.302], [8.149, 0.918, 16.418], [7.412, 3.663, 19.169], [4.039, -0.529, 23.004], [2.29, 0.587, 23.297], [4.04, 3.25, 24.4], [2.325, 8.458, 20.146], [7.543, 7.249, 22.808], [9.234, 5.076, 17.263], [2.201, 9.769, 18.092], [8.718, 3.795, 15.953], [7.503, 6.189, 19.204], [3.902, -0.292, 16.091], [4.09, 0.634, 19.085], [4.122, 3.506, 19.164], [7.034, 3.62, 16.094], [4.908, 1.093, 16.21], [9.054, 2.191, 14.926], [9.07, -0.364, 17.72], [6.254, 0.629, 17.431], [1.825, 3.038, 16.836], [5.513, 7.359, 16.956], [10.9, 0.432, 19.341], [9.471, 7.942, 16.809], [10.446, 8.423, 18.909], [7.626, 8.879, 19.261], [11.184, 3.618, 15.677], [5.616, 5.672, 17.421], [7.106, 7.944, 16.487], [10.547, 7.103, 14.483], [9.263, -0.46, 19.638], [6.067, 1.173, 14.935], [2.616, 7.385, 13.965], [4.57, 5.262, 14.109], [9.341, 8.75, 21.026], [4.345, 6.808, 13.546], [4.596, 7.555, 15.467]]}, "run_times": ["melt and quench of 2 cells with the learned potential PET-MAD, 64 runs (173 atoms): 2,351 to 5,609 s each on 4 vCPUs (AMD EPYC, Intel Xeon).", "r²SCAN relaxation, 127 runs (173 atoms): 161 to 933 s each on 16 vCPUs (AMD EPYC, Intel Xeon).", "HSE06 single point, 4 runs (173 atoms): 524 to 1,061 s each on 16 vCPUs (AMD EPYC, Intel Xeon)."]}